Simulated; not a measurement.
{"formula": "K3Pr2TbSe6", "space_group": "C2/m", "property": "refractive index and optical absorption", "method": {"name": "r²SCAN+rVV10 by independent particles, moved to HSE06's gap, without excitons, local fields, phonons or spin–orbit coupling", "program": "our DFT code", "known_error": "We have no test with 4f electrons held in the core, and in our tests on 54 other crystals with direct gaps over 1.2 eV, it missed the refractive index measured below the gap by 3% on average."}, "notes": ["The 4f electrons of Pr and Tb are held in the core, so every transition from or to them is missing, and the real crystal can absorb light below these onsets.", "The onsets share the error of HSE06's gap. In our tests on six semiconductors with 4f electrons in the core, HSE06's gap was narrower than the measured one, mostly an edge of absorption, by 0.35 eV on average and by up to 0.6.", "Coordinates of k are in the reciprocal axes of the conventional cell.", "The remaining notes are on the crystal's structure and ground state.", "Pr and Tb are calculated as trivalent, with their 4f electrons held in the core, so those moments and levels are left out. Their PAW files are pslibrary's, regenerated with an added f projector that was set by agreement with VASP.", "The gap in r²SCAN+rVV10 is usually too narrow, but the 4f levels that are left out, above all Pr's and Tb's, can really lie inside a wide gap, and make the real one narrower still."], "structure": {"cell": {"a": 7.437, "b": 12.883, "c": 7.964, "beta": 108.15}, "sites": [["K", "2a", 0, 0, 0], ["K", "4g", 0, 0.3317, 0], ["Pr", "4h", 0, 0.1664, 0.5], ["Tb", "2d", 0, 0.5, 0.5], ["Se", "4i", 0.247, 0, 0.7137], ["Se", "8j", 0.2332, 0.3378, 0.7132]], "relaxed_in": "r²SCAN+rVV10", "starting_structure": "a calculated one from the Alexandria database"}, "values": {"refractive_index_at_long_wavelengths": 2.29, "electronic_permittivity": 5.24, "refractive_index_at_589_nm": 2.45, "refractive_index_at_589_nm_by_polarisation": {"perpendicular to the ab plane": 2.32, "along b": 2.51, "along a": 2.51}, "birefringence_at_long_wavelengths": 0.138, "birefringence_at_589_nm": 0.192, "abbe_number": 9.8, "onset_of_direct_absorption_at_1_per_μm_eV": 3.26, "onset_above_band_gap_eV": 0.62, "onset_of_direct_absorption_at_10_per_μm_eV": 3.39, "direct_absorption_at_589_nm_per_μm": 0, "efficiency_of_an_ideal_solar_cell_0.5_μm_thick_by_direct_absorption_percent": 2.0}, "ground_state": {"method": "r²SCAN+rVV10", "program": "our DFT code", "energy_above_hull_meV_per_atom": 3, "magnetic_order_without_4f_moments": "none"}, "notes_on_the_results": {"notes": ["Every transition is moved up by 0.51 eV, which makes the least direct gap 3.08 eV, as in HSE06. The band gap in HSE06 is 2.64 eV, and without phonons nothing is absorbed between the two.", "The transition across r²SCAN+rVV10's least direct gap, at the zone-boundary point k = (0.5, 0.5, −0.5), is forbidden or nearly so: its Kane energy 2|p|²/m is under 0.01 eV. The first transition at that point whose mean Kane energy is 1 eV or more lies 0.20 eV higher.", "Some polarisation reaches 1 per μm at 3.26 eV, and at 3.35 eV all of them do, a spread of 0.09 eV. The first polarisation lies at 4° from a and the last perpendicular to the ab plane, 84° apart.", "Up to 10 eV, the mean ε₂, smoothed by 0.1 eV, has peaks of 8.5 at 3.9 eV, 8.7 at 6.7 eV and 7.9 at 7.4 eV.", "Sunlight (AM1.5G) offers 4.6 mA/cm² above the band gap of 2.64 eV, of which a film 500 nm thick on a mirror, with no reflection at its front, absorbs 1.0 by direct transitions. With only the radiative loss of a perfect absorber with that gap, a film's efficiency would be 2.0%. With so indirect a gap a real film also absorbs with a phonon's help, as silicon does, and could be far more efficient."]}, "run_times": {"this_property": ["Our DFT code, HSE06 single point with band energies (12 atoms, 3×3×3 k-mesh, bands at 5 k-points): 94 s on 16 vCPUs (AMD EPYC).", "Our DFT code, r²SCAN+rVV10 single point with independent-particle optics (12 atoms, 48 k-points, 157 bands, k·p interpolation between the k-points): 3.3 min on 4 vCPUs (Intel Xeon).", "Our DFT code, r²SCAN+rVV10 single point with independent-particle optics (12 atoms, 48 k-points, 1 k-point for the optics, 42 empty bands): 60 s on 4 vCPUs (Intel Xeon).", "Together these used 42 vCPU-minutes."]}}